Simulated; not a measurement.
{"formula": "Cd2GeS4", "space_group": "I-42m", "property": "Bader charges", "method": {"name": "r²SCAN+rVV10, with Bader's analysis of the density", "program": "our DFT code", "known_error": "In our tests on over 100 crystals, our DFT code's and VASP's mean charges of an element differed by 0.01 e in the median, and by about 0.3 e at most, in perchlorates, where our DFT code's match a calculation with all the electrons."}, "notes": ["A Bader charge is not an oxidation state: in a salt it's usually smaller, and in an alloy it also counts how the atoms share the space.", "Our own script averages the atoms' charges, and gives any maximum of the density on a bond between two like atoms of a non-metal or metalloid to those atoms.", "The remaining notes are on the crystal's structure and ground state.", "The gap in r²SCAN+rVV10 is typically 20 to 30% too narrow, by our tests."], "structure": {"cell": {"a": 5.934, "c": 9.846}, "sites": [["Cd", "4d", 0, 0.5, 0.25], ["Ge", "2a", 0, 0, 0], ["S", "8i", 0.2329, 0.2329, 0.1065]], "relaxed_in": "r²SCAN+rVV10", "starting_structure": "a calculated one, made by putting other elements into a structure from the Materials Project or the Crystallography Open Database and relaxing it with the learned potential PET-OMat"}, "values": {"mean_charges_e": {"Cd": 0.95, "Ge": 1.44, "S": -0.83}, "mean_basin_volumes_Å3": {"Cd": 20.1, "Ge": 12.9, "S": 30.0}}, "ground_state": {"method": "r²SCAN+rVV10", "program": "our DFT code", "energy_above_hull_meV_per_atom": 6, "magnetic_order": "none"}, "run_times": {"this_property": ["Our DFT code, r²SCAN+rVV10 single point with Bader charges (7 atoms, 245 k-points): 29 s on 4 vCPUs (Intel Xeon)."]}}